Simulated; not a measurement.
{"title": "Electromigration barriers: the Ca adatom on Al4Ca(112)", "crystal": {"formula": "Al4Ca", "structure": "space group I4/mmm", "space group": "I4/mmm (139)", "r²SCAN conventional cell's edges in Å, and its angles": [4.333, 4.333, 11.192, 90.0, 90.0, 90.0]}, "face": "An ideal cut, bare and relaxed, with no search for a reconstruction or segregation. It has Al outermost. Of this plane's 3 ideal cuts it's the lowest in r²SCAN, at the exact composition. Of the 5 densest lattice planes that were compared, this has the lowest r²SCAN surface energy, as the mean of a cut's two sides. Those cuts are all between whole layers. A face with only part of its top layer wasn't among them, and can be lower.", "method": "Plane-wave PAW DFT, in a periodic slab of 80 atoms, 9.2 Å thick, with its lowest layers held, about 15 Å of vacuum and a dipole correction, at the perfect crystal's lattice at 0 K, with no spin–orbit coupling or zero-point energy. The learned potential PET-MAD proposed the starting structures, and gives none of the values. Structures and vibrations are r²SCAN's, without spin, with 0.25 eV of Gaussian smearing and k-points about 0.25 Å⁻¹ apart. Energies are single points on an interpolated mesh that is twice as fine, extrapolated from 0.15 eV of smearing to none, each with a search for lower electronic and magnetic states at 0.25 Å⁻¹. PBEsol and RPBE take those structures, scaled to their own volumes of the crystal. The smooth cutoff's middle is 360 eV in r²SCAN and 360 eV in the others.", "lab_check": "This method missed its lab check. The main method differed from 11 measured barriers of a metal's own adatom, on faces of Al, Cu, Ir, Rh and W, by 22% on average (9 too high), and gave no value for 1 more. Our limit for passing is 20%. Vacancies, formation energies and compounds' faces are unchecked.", "our_tests": "In r²SCAN, on pure metals, larger slabs moved 47 defects' easiest barriers on average by 5% of their mean size (0.29 eV at most, and 8 by over 10%), their formation energies by 10% (0.22 eV, and 22), and 39 activation energies by 4% (0.28 eV, and 7). Denser k-points moved barriers and activation energies by under 1% on average, and δD's prefactor by up to twofold. Compounds' faces weren't tested so. A search can miss a lower form or route. ", "about": "As this defect travels it carries 1 Ca atom with it. A migration barrier is the highest saddle of the lowest route found on which the defect advances without end, over the lowest form that has the same atoms, which needn't lie on that route. How much it carries depends on its number too, so the activation energy adds its formation energy, with atoms taken from or given to the bulk. That is an effective energy at 300 °C, with the chemical potentials that the bulk's single defects set at the exact composition. δD is its number per area in equilibrium, with its vibrations' entropy, times its diffusion coefficient and an atom's volume, on a terrace with no steps or thermal expansion. Neither δD nor the activation energy is given where it forms for under 0.15 eV in this slab, since a face with so cheap a defect wouldn't stay as it was cut. Rates are from classical harmonic transition-state theory, with the forms in equilibrium with each other, and are poor for barriers under about 0.15 eV. All methods use r²SCAN's vibrations of all the free atoms, in which any mode under 0.8 THz counts as that, but for a saddle's unstable one. Diffusion is that of a walk on the listed hops. A hop with no prefactor of its own takes that of r²SCAN's limiting one, and a form with no vibrations of its own takes the entropy of r²SCAN's lowest. The walk's count of parallel paths can be threefold off. The temperatures stand for a working chip, an accelerated test and the hottest step in making its wiring, at zero pressure. The current's force isn't calculated here. Lengths are in Å, volumes in Å³, charges in e and moments in μB. Bader charges are rough, and are left out where the program found their basins unstable.", "search": {"about": "The potential tried the extra atom's hops, alone and in exchange with a neighbour. The defect could have at most two further misplaced atoms or empty sites, within about 5 Å, and no deeper than 1.6 Å. That width left out its displaced neighbours. It sought no saddle over 7 eV. r²SCAN screened the likely hops by single points, and refined the lowest routes by climbing-image elastic bands.", "on the potential": {"forms": 9, "elastic bands": 33}, "in r²SCAN": {"single points": 4, "relaxations": 2, "elastic bands": 2}}, "supercell": [[12.2559, 6.3798, 0.0], [0.0, 12.7596, 0.0], [0.0, 0.0, 24.0]], "top layers of the clean face, in r²SCAN": {"Al": {}, "Ca": {}}, "forms, with energies over each method's lowest": [{"form": 1, "energy, eV": {"r²SCAN": 0.0, "PBEsol": 0.0, "RPBE": 0.0}, "in r²SCAN": {"parts": [{"part": "Ca adatom", "height over the top": 1.65, "straight beneath": "Ca, 10.3 down", "neighbours": {"Al": "1 at 2.98, 2 at 3.08, 1 at 3.30, 1 at 3.43"}}], "structure": {"elements, in order": "Al28Ca8Al36Ca9", "positions": [[0.0, 3.298, 6.5], [1.532, 1.2246, 7.1113], [4.596, 13.9842, 7.1113], [0.0, 5.531, 7.7227], [3.064, 1.8265, 9.1875], [4.596, 6.1329, 9.7988], [1.532, 6.1329, 9.7988], [0.0, 9.6778, 6.5], [1.532, 7.6044, 7.1113], [4.596, 7.6044, 7.1113], [0.0, 11.9108, 7.7227], [3.064, 8.2063, 9.1875], [4.596, 12.5127, 9.7988], [1.532, 12.5127, 9.7988], [6.1279, 9.6778, 6.5], [7.6599, 7.6044, 7.1113], [10.7239, 7.6044, 7.1113], [6.1279, 11.9108, 7.7227], [9.1919, 8.2063, 9.1875], [10.7239, 12.5127, 9.7988], [7.6599, 12.5127, 9.7988], [6.1279, 3.298, 6.5], [7.6599, 13.9842, 7.1113], [10.7239, 13.9842, 7.1113], [6.1279, 5.531, 7.7227], [9.1919, 14.5861, 9.1875], [10.7239, 6.1329, 9.7988], [7.6599, 6.1329, 9.7988], [3.064, 4.4145, 7.1113], [0.0, 2.943, 9.7988], [3.064, 10.7943, 7.1113], [0.0, 9.3228, 9.7988], [9.1919, 10.7943, 7.1113], [6.1279, 9.3228, 9.7988], [9.1919, 17.1741, 7.1113], [6.1279, 15.7026, 9.7988], [3.064, 4.0862, 10.4396], [-0.0062, 0.4361, 11.899], [1.6532, 4.8084, 12.6242], [4.4732, 4.8091, 12.6246], [0.0197, 2.7496, 13.0303], [3.0625, 5.4971, 14.9476], [4.6702, 3.3595, 15.2092], [1.4552, 3.3595, 15.2083], [3.0615, 14.0932, 16.0075], [3.0639, 10.4501, 10.3626], [0.0073, 6.7712, 11.9119], [1.5678, 11.1453, 12.4366], [4.5595, 11.1447, 12.4366], [-0.0474, 9.1044, 12.9871], [3.0639, 11.8911, 14.5568], [4.7424, 9.8176, 15.0578], [1.387, 9.8189, 15.0592], [3.0639, 7.9748, 15.9426], [9.1879, 10.4627, 10.4268], [6.1205, 6.7712, 11.9115], [7.7521, 11.1993, 12.5734], [10.6374, 11.1713, 12.5811], [6.1747, 9.1037, 12.9876], [9.2042, 11.8421, 14.8639], [10.9176, 9.8097, 15.2193], [7.5021, 9.828, 15.182], [9.1908, 7.919, 15.7498], [9.1961, 16.8424, 10.427], [6.1331, 13.1959, 11.8993], [7.7456, 4.7913, 12.5814], [10.631, 17.5793, 12.5739], [6.1062, 15.5099, 13.0307], [9.1793, 5.4619, 14.8643], [10.8816, 16.2069, 15.1818], [7.4644, 16.1898, 15.2197], [9.1911, 14.2988, 15.7505], [3.0634, 14.3587, 12.5334], [0.0058, 0.2406, 15.1107], [3.0635, 7.9685, 12.5568], [-0.0148, 6.6136, 15.1254], [9.2077, 7.9269, 12.4782], [6.1424, 6.613, 15.125], [9.1752, 14.3074, 12.4788], [6.1206, 13.0005, 15.112], [3.0668, -1.8101, 17.382]]}}}, {"form": 2, "energy, eV": {"r²SCAN": 0.58, "PBEsol": 0.54, "RPBE": 0.5}, "in r²SCAN": {"parts": [{"part": "Ca adatom", "height over the top": 1.81, "straight beneath": "Al, 4.6 down", "neighbours": {"Al": "2 at 3.07, 2 at 3.43", "Ca": "1 at 3.57"}}]}}], "hops, with energies likewise": [{"hop": 1, "from form": 1, "to form": 2, "moves": ["Ca goes 3.68 Å"], "saddle, eV": {"r²SCAN": 0.7, "PBEsol": 0.66, "RPBE": 0.61}, "r²SCAN Vineyard prefactor from form 1, THz": 3.6}, {"hop": 2, "from form": 1, "to form": 2, "moves": ["Ca goes 5.31 Å"], "saddle, eV": {"r²SCAN": 1.33, "PBEsol": 1.22, "RPBE": 1.14}, "r²SCAN Vineyard prefactor from form 1, THz": 11.0}], "directions": {"along [-110]": {"the hops in one period of r²SCAN's route, each in some orientation and sense": [1, 1], "limiting hop": {"r²SCAN": 1, "PBEsol": 1, "RPBE": 1}, "migration barrier, eV": {"r²SCAN": 0.7, "PBEsol": 0.66, "RPBE": 0.61, "spread": "0.09 eV, or 14% of their mean size"}, "activation energy, with its formation, eV": {"r²SCAN": 1.67, "PBEsol": 1.81, "RPBE": 1.67, "spread": "0.14 eV, or 8% of their mean size"}, "rates": {"r²SCAN unstable mode, i THz": 1.4, "r²SCAN Vineyard prefactor from form 1, in the fixed cell, THz": 3.6, "log10 of the passages over one such saddle each way, per second, over the number of defects in the lowest form": {"100 °C": {"r²SCAN": 3.1, "PBEsol": 3.7, "RPBE": 4.3, "spread": 1.2}, "300 °C": {"r²SCAN": 6.4, "PBEsol": 6.8, "RPBE": 7.2, "spread": 0.8}, "400 °C": {"r²SCAN": 7.3, "PBEsol": 7.6, "RPBE": 8.0, "spread": 0.7}}}, "log10 of the defect's own diffusion coefficient at 300 °C, in cm²/s": {"r²SCAN": -8.3, "PBEsol": -7.9, "RPBE": -7.5}, "log10 of δD, in cm³/s": {"100 °C": {"r²SCAN": -31.9, "PBEsol": -32.4, "RPBE": -30.6, "spread": 1.8}, "300 °C": {"r²SCAN": -24.2, "PBEsol": -23.9, "RPBE": -22.8, "spread": 1.4}, "400 °C": {"r²SCAN": -22.0, "PBEsol": -21.5, "RPBE": -20.6, "spread": 1.4}}, "limiting saddle, in r²SCAN": {"moving atoms": [{"element": "Ca", "off the straight line": 0.14, "neighbours": {"Al": "1 at 2.87, 1 at 3.12, 1 at 3.31"}}], "structure": {"elements, in order": "Al28Ca8Al36Ca9", "positions": [[0.0, 3.298, 6.5], [1.532, 1.2246, 7.1113], [4.596, 13.9842, 7.1113], [0.0, 5.531, 7.7227], [3.064, 1.8265, 9.1875], [4.596, 6.1329, 9.7988], [1.532, 6.1329, 9.7988], [0.0, 9.6778, 6.5], [1.532, 7.6044, 7.1113], [4.596, 7.6044, 7.1113], [0.0, 11.9108, 7.7227], [3.064, 8.2063, 9.1875], [4.596, 12.5127, 9.7988], [1.532, 12.5127, 9.7988], [6.1279, 9.6778, 6.5], [7.6599, 7.6044, 7.1113], [10.7239, 7.6044, 7.1113], [6.1279, 11.9108, 7.7227], [9.1919, 8.2063, 9.1875], [10.7239, 12.5127, 9.7988], [7.6599, 12.5127, 9.7988], [6.1279, 3.298, 6.5], [7.6599, 13.9842, 7.1113], [10.7239, 13.9842, 7.1113], [6.1279, 5.531, 7.7227], [9.1919, 14.5861, 9.1875], [10.7239, 6.1329, 9.7988], [7.6599, 6.1329, 9.7988], [3.064, 4.4145, 7.1113], [0.0, 2.943, 9.7988], [3.064, 10.7943, 7.1113], [0.0, 9.3228, 9.7988], [9.1919, 10.7943, 7.1113], [6.1279, 9.3228, 9.7988], [9.1919, 17.1741, 7.1113], [6.1279, 15.7026, 9.7988], [3.0588, 4.0824, 10.4237], [0.0042, 0.4085, 11.9169], [1.6259, 4.7938, 12.5921], [4.4805, 4.8069, 12.5823], [-0.0077, 2.7319, 13.0336], [3.059, 5.459, 14.8828], [4.7453, 3.4201, 15.1849], [1.3753, 3.4134, 15.2166], [3.0824, 14.274, 15.8574], [3.0546, 10.4569, 10.409], [-0.0062, 6.7831, 11.9198], [1.6215, 11.1616, 12.5656], [4.5076, 11.216, 12.496], [-0.0037, 9.1099, 13.026], [3.0435, 11.8904, 14.8449], [4.574, 9.7571, 14.8011], [1.446, 9.7715, 15.1728], [3.1186, 7.8587, 15.9899], [9.1968, 10.4632, 10.4226], [6.1257, 6.7785, 11.8984], [7.7528, 11.2283, 12.5523], [10.6246, 11.1715, 12.5892], [6.1965, 9.1319, 12.9175], [9.1623, 11.8268, 14.8765], [10.8677, 9.8014, 15.2163], [7.3833, 9.8294, 15.2191], [9.1242, 7.9237, 15.7806], [9.1968, 16.843, 10.4265], [6.128, 13.2074, 11.8883], [7.7643, 4.8048, 12.579], [10.6356, 17.5602, 12.5911], [6.1255, 15.5213, 13.0054], [9.1831, 5.4629, 14.8786], [10.9029, 16.1936, 15.2168], [7.4911, 16.1908, 15.1962], [9.1879, 14.2878, 15.76], [3.056, 14.3389, 12.5184], [-0.0057, 0.2415, 15.1397], [3.0393, 7.9133, 12.527], [-0.0197, 6.6087, 15.1346], [9.2092, 7.9262, 12.4965], [6.1165, 6.5934, 15.0722], [9.1936, 14.3213, 12.4879], [6.1121, 13.0298, 15.07], [5.1162, -3.1397, 17.6207]]}}}, "across [-110]": {"the hops in one period of r²SCAN's route, each in some orientation and sense": [2, 1], "limiting hop": {"r²SCAN": 2, "PBEsol": 2, "RPBE": 2}, "migration barrier, eV": {"r²SCAN": 1.33, "PBEsol": 1.22, "RPBE": 1.14, "spread": "0.19 eV, or 16% of their mean size"}, "activation energy, with its formation, eV": {"r²SCAN": 2.3, "PBEsol": 2.38, "RPBE": 2.2, "spread": "0.18 eV, or 8% of their mean size"}, "rates": {"r²SCAN unstable mode, i THz": 1.9, "r²SCAN Vineyard prefactor from form 1, in the fixed cell, THz": 11.0, "log10 of the passages over one such saddle each way, per second, over the number of defects in the lowest form": {"100 °C": {"r²SCAN": -4.9, "PBEsol": -3.5, "RPBE": -2.3, "spread": 2.6}, "300 °C": {"r²SCAN": 1.3, "PBEsol": 2.3, "RPBE": 3.0, "spread": 1.7}, "400 °C": {"r²SCAN": 3.1, "PBEsol": 3.9, "RPBE": 4.5, "spread": 1.4}}}, "log10 of the defect's own diffusion coefficient at 300 °C, in cm²/s": {"r²SCAN": -12.7, "PBEsol": -11.8, "RPBE": -11.1}, "log10 of δD, in cm³/s": {"100 °C": {"r²SCAN": -39.3, "PBEsol": -39.0, "RPBE": -36.6, "spread": 2.7}, "300 °C": {"r²SCAN": -28.6, "PBEsol": -27.7, "RPBE": -26.3, "spread": 2.3}, "400 °C": {"r²SCAN": -25.5, "PBEsol": -24.6, "RPBE": -23.5, "spread": 2.0}}, "limiting saddle, in r²SCAN": {"moving atoms": [{"element": "Ca", "off the straight line": 0.45, "neighbours": {"Al": "1 at 2.94, 2 at 3.85", "Ca": "1 at 3.42"}, "moment": 0.32}], "structure": {"elements, in order": "Al28Ca8Al36Ca9", "positions": [[0.0, 3.298, 6.5], [1.532, 1.2246, 7.1113], [4.596, 13.9842, 7.1113], [0.0, 5.531, 7.7227], [3.064, 1.8265, 9.1875], [4.596, 6.1329, 9.7988], [1.532, 6.1329, 9.7988], [0.0, 9.6778, 6.5], [1.532, 7.6044, 7.1113], [4.596, 7.6044, 7.1113], [0.0, 11.9108, 7.7227], [3.064, 8.2063, 9.1875], [4.596, 12.5127, 9.7988], [1.532, 12.5127, 9.7988], [6.1279, 9.6778, 6.5], [7.6599, 7.6044, 7.1113], [10.7239, 7.6044, 7.1113], [6.1279, 11.9108, 7.7227], [9.1919, 8.2063, 9.1875], [10.7239, 12.5127, 9.7988], [7.6599, 12.5127, 9.7988], [6.1279, 3.298, 6.5], [7.6599, 13.9842, 7.1113], [10.7239, 13.9842, 7.1113], [6.1279, 5.531, 7.7227], [9.1919, 14.5861, 9.1875], [10.7239, 6.1329, 9.7988], [7.6599, 6.1329, 9.7988], [3.064, 4.4145, 7.1113], [0.0, 2.943, 9.7988], [3.064, 10.7943, 7.1113], [0.0, 9.3228, 9.7988], [9.1919, 10.7943, 7.1113], [6.1279, 9.3228, 9.7988], [9.1919, 17.1741, 7.1113], [6.1279, 15.7026, 9.7988], [3.0622, 4.0802, 10.4286], [0.0049, 0.3978, 11.9151], [1.6245, 4.7966, 12.5829], [4.4972, 4.8044, 12.5805], [-0.0032, 2.7287, 12.9991], [3.0791, 5.4723, 14.8714], [4.7474, 3.3969, 15.1698], [1.337, 3.476, 15.1643], [2.959, 14.3004, 15.8287], [3.0617, 10.4597, 10.4188], [0.0063, 6.7943, 11.9132], [1.635, 11.1716, 12.5861], [4.4923, 11.1902, 12.5594], [-0.003, 9.1159, 13.0305], [3.0865, 11.8607, 14.8845], [4.7912, 9.8437, 15.2764], [1.3793, 9.8194, 15.2074], [3.0867, 7.9217, 15.7808], [9.1936, 10.4612, 10.4073], [6.1192, 6.8012, 11.918], [7.7603, 11.1779, 12.533], [10.6458, 11.1719, 12.5515], [6.12, 9.138, 13.0403], [9.2105, 11.8338, 14.822], [10.8611, 9.7921, 15.1742], [7.5463, 9.7975, 15.1945], [9.1962, 7.8743, 15.7798], [9.1973, 16.8447, 10.4253], [6.1236, 13.1883, 11.8526], [7.7472, 4.8102, 12.5678], [10.6244, 17.5512, 12.5911], [6.1314, 15.5108, 12.9769], [9.1765, 5.4281, 14.88], [10.8702, 16.155, 15.223], [7.4641, 16.1601, 15.1896], [9.1346, 14.2449, 15.8081], [3.0638, 14.3244, 12.5427], [-0.0251, 0.223, 15.1229], [3.0577, 7.9397, 12.4875], [0.0036, 6.6334, 15.1356], [9.1933, 7.929, 12.4854], [6.1367, 6.6217, 15.1257], [9.1949, 14.3223, 12.5023], [6.2289, 12.9126, 14.847], [4.839, 0.7078, 17.9241]]}}}}, "for reference, copper's adatom on (111), calculated alike": {"migration barrier, eV": {"r²SCAN": 0.05, "PBEsol": 0.05, "RPBE": 0.05}, "activation energy, with its formation, eV": {"r²SCAN": 0.94, "PBEsol": 0.99, "RPBE": 0.75}}, "run_times": ["r²SCAN relaxation of the crystal, and its stresses in each functional, in the DFT code (5 atoms): 65 s on 16 vCPUs (AMD EPYC).", "r²SCAN relaxation of the clean face in the DFT code (20 atoms): 12 s on 16 vCPUs (AMD EPYC).", "r²SCAN relaxation, 3 runs (80 to 81 atoms): 22 to 71 s each on 16 vCPUs (Intel Xeon).", "r²SCAN single point, with a search for lower electronic states, in the DFT code, 5 runs (80 to 81 atoms): 244 to 1,412 s each on 16 vCPUs (AMD EPYC, Intel Xeon).", "PBEsol single point, with a search for lower electronic states, in the DFT code, 5 runs (80 to 81 atoms): 68 to 233 s each on 16 vCPUs (AMD EPYC, Intel Xeon).", "RPBE single point, with a search for lower electronic states, in the DFT code, 5 runs (80 to 81 atoms): 74 to 167 s each on 16 vCPUs (AMD EPYC, Intel Xeon).", "r²SCAN vibrations in the DFT code (80 atoms): 793 s on 16 vCPUs (Intel Xeon).", "search for forms and paths on a learned potential (81 atoms): 259 s on 16 vCPUs (Intel Xeon).", "r²SCAN single points on proposed structures in the DFT code (81 atoms): 103 s on 16 vCPUs (Intel Xeon).", "r²SCAN climbing-image elastic band in the DFT code, 2 runs (81 atoms): 138 to 388 s each on 16 vCPUs (AMD EPYC, Intel Xeon).", "r²SCAN vibrations, for some of the atoms, in the DFT code, 8 runs (81 atoms): 46 to 60 s each on one H100."]}